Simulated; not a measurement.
{"formula": "Sr2GeO4", "space_group": "Ama2", "property": "relaxed structure and formation energy", "method": {"name": "r²SCAN", "program": "dft", "known_error": "On oxides and halides in our tests, it missed measured formation enthalpies by 0.07 eV per atom and volumes by 1% on average. Its competing phases and elements may have used any of our builds. Put on one zero, their energies agreed within 0.13 meV per atom in nine of ten, but about one magnetic run in fifty ended in another state."}, "notes": ["A learned potential took the relaxation's first steps, and DFT finished it. No distortion of lower symmetry was looked for, except any that an order of spins or orbitals brings, so the crystal may be unstable against one.", "The hull is built from a list of measured and predicted phases of these elements, in the same method. Most of those were relaxed by a learned potential and then loosely by DFT, which in a few left the potential's cell as it was.", "A label such as Sr1 counts that element's sites, in the structure's order.", "The formation energy is relative to fcc Sr (ferromagnetic in r²SCAN, unlike the real metal; the moments lower that metal by about 8 meV per Sr atom), diamond Ge and O₂ molecules.", "The gap in r²SCAN is typically 20 to 30% too narrow, by our tests."], "values": {"formation_energy_eV_per_atom": -2.688, "energy_above_hull_meV_per_atom": 58, "cohesive_energy_eV_per_atom": 5.38, "band_gap_eV": 3.97, "gap_is_direct": true, "least_direct_gap_eV": 3.97, "density_g_per_cm3": 4.77, "volume_Å3_per_atom": 15.51, "magnetic_order": "none", "dimensions_of_bonding": 3, "is_polar": true, "nearest_neighbours_Å": {"Ge–O": 1.76, "Sr–O": 2.35}, "neighbours": {"Sr1": "8 O (6 at 2.41 to 2.66 and 2 at 3.18 Å)", "Sr2": "7 O at 2.35 to 2.95 Å [distorted SrO₇ pentagonal bipyramid]", "Ge": "4 O (3 at 1.76 and 1 at 1.77 Å) [GeO₄ tetrahedron, angles 106 to 114°]", "O1": "1 Ge at 1.76 Å and 3 Sr (1 at 2.35 and 2 at 2.41 Å)", "O2": "1 Ge at 1.77 Å and 4 Sr (1 at 2.57, 2 at 2.66 and 1 at 2.95 Å)", "O3": "1 Ge at 1.76 Å and 4 Sr (3 at 2.59 to 2.78 and 1 at 3.18 Å)"}, "shortest_distances_of_other_pairs_Å": {"Sr–Ge": 3.15, "Sr–Sr": 3.66}, "lowest_mixture_of_other_formulas": [{"formula": "Sr3GeO5", "space_group": "P4/ncc", "share_of_atoms": 0.643, "formation_energy_eV_per_atom": -2.791, "structure_is_from": "the Materials Project"}, {"formula": "SrGeO3", "space_group": "P-1", "share_of_atoms": 0.357, "formation_energy_eV_per_atom": -2.521, "structure_is_from": "the Materials Project"}], "energy_above_that_mixture_meV_per_atom": 7}, "structure": {"cell": {"a": 7.916, "b": 9.329, "c": 5.881}, "sites": [["Sr", "4a", 0, 0, 0], ["Sr", "4b", 0.25, 0.1704, 0.4978], ["Ge", "4b", 0.25, 0.3047, 0.0073], ["O", "4b", 0.25, 0.1306, 0.8932], ["O", "4b", 0.25, 0.4311, 0.7821], ["O", "8c", 0.0717, 0.3143, 0.1867]], "relaxed_in": "r²SCAN", "before_relaxation": {"source": "a calculated one from the Open Quantum Materials Database", "space_group": "Ama2", "cell": {"a": 7.905, "b": 9.285, "c": 5.898}, "sites": [["Sr", "4a", 0, 0, 0], ["Sr", "4b", 0.25, 0.1705, 0.4932], ["Ge", "4b", 0.25, 0.3039, 0.0048], ["O", "4b", 0.25, 0.1281, 0.8866], ["O", "4b", 0.25, 0.4328, 0.7794], ["O", "8c", 0.0698, 0.3111, 0.1855]]}}, "notes_on_the_results": {"notes": ["Through its 8 O, Sr1 shares faces with 2 Sr, edges with 6 Sr and 2 Ge, and corners with 4 Sr and 4 Ge. Through its 7 O, Sr2 shares faces with 2 Sr, edges with 4 Sr and 2 Ge, and corners with 6 Sr and 3 Ge. Through its 4 O, Ge shares edges with 4 Sr, and corners with 7 Sr.", "The crystal lies 58 meV per atom above another structure of this formula, one from the Materials Project in space group Pna2_1. That structure has a formation energy of −2.746 eV per atom and 14.9 Å³ per atom, and is listed with 56 atoms in its primitive cell. On its own mesh of k-points, that structure's gap is 4.5 eV in r²SCAN. The Materials Project or the COD lists a sample in that space group.", "No moments survive from a start with parallel spins.", "The band gap is direct, at Γ."]}, "run_times": {"relaxation_and_ground_state": ["The learned potential PET-MAD, first guess at the structure, which DFT may not use (14 atoms): 11 s on 4 vCPUs (AMD EPYC).", "r²SCAN single point, 2 runs (14 atoms): 27 s (48 k-points, spin-polarised) and 27 s (180 k-points) on 4 vCPUs (AMD EPYC).", "r²SCAN relaxation (14 atoms, 48 k-points, 5 steps): 23 s on 4 vCPUs (AMD EPYC).", "r²SCAN single point with band energies, 2 runs (14 atoms, 48 k-points): 13 s (bands at 4 k-points) and 31 s (bands at 63 k-points) on 4 vCPUs (AMD EPYC).", "Together these used 8.8 vCPU-minutes."]}}